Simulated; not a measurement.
{"formula": "ScIr2Si2", "space_group": "P4/nmm", "property": "optical response and colour of a metal", "method": {"name": "r²SCAN", "program": "dft", "known_error": "In our tests on 21 metals, its reflectance near 633 nm missed the measured one by 4 percentage points in the median, but by 19 to 28 in copper, TiN and AuAl₂, and in an earlier test by 38 in VN."}, "notes": ["The spectrum is that of independent particles, without local fields or spin–orbit coupling. The free electrons' damping isn't calculated, but taken as 0.1 eV. The transitions between bands are smeared by 0.1 eV, and their lifetimes, which would smooth peaks and dips, are left out.", "A reflectance is a flat surface's at normal incidence, and the colour is that of its mirror reflection in daylight. They and ε are means over polarisations. The film is free-standing and has that mean ε, and the sunlight is AM1.5G. The sphere is far smaller than the wavelength, and a value for a range is a mean over photon energy. The dip is the lowest clear local minimum from 390 to 750 nm, and its place is only rough.", "The lowest plasmon is taken as the first energy at which ε₁ rises through zero with an ε₂ under 2, or under 5 if that zero is sharp. The strongest peak of energy loss can lie far higher. Over 8 eV ε₁ often grazes zero, so the plasmon can be many eV wide, and another zero could have counted. Its energy hasn't been tested against measurement."], "values": {"unscreened_plasma_energy_of_free_electrons_eV": 3.97, "least_unscreened_plasma_energy_over_polarisations_eV": 2.38, "polarisation_of_plasmon_and_onset": "across c", "lowest_plasmon_eV": 21.31, "interband_onset_eV": null, "reflectance_percent": {"450 nm": 45, "550 nm": 50, "633 nm": 51, "650 nm": 51}, "permittivity_at_633_nm": {"ε1": 1.7, "ε2": 17}, "dip_in_reflectance": {"wavelength_nm": 470, "reflectance_percent": 44}, "interband_ε2": {"0.5 eV": 52, "0.75 eV": 35, "1 eV": 40, "1.25 eV": 26, "1.5 eV": 19, "2 eV": 16, "3 eV": 15, "5 eV": 8.4}, "colour_CIELAB": {"L*": 75, "a*": 1, "b*": 3, "C*": 4}, "sunlight_absorbed_by_an_opaque_piece_percent": 45, "daylight_through_a_10_nm_film_percent": 28, "width_of_hyperbolic_range_eV": 0.0, "absorption_of_a_small_sphere_in_water_um2_per_um3": {"400 to 700 nm": 15, "700 to 1350 nm": 6.5}, "mean_interband_ε2_from_800_to_2500_nm": 34}, "structure": {"origin_choice": 2, "cell": {"a": 4.019, "c": 9.784}, "sites": [["Sc", "2c", 0.25, 0.25, 0.2515], ["Ir", "2a", 0.75, 0.25, 0], ["Ir", "2c", 0.25, 0.25, 0.6323], ["Si", "2b", 0.75, 0.25, 0.5], ["Si", "2c", 0.25, 0.25, 0.8683]], "relaxed_in": "r²SCAN", "starting_structure": "a calculated one from the Alexandria database"}, "ground_state": {"method": "r²SCAN", "program": "dft", "energy_above_hull_meV_per_atom": 26, "magnetic_order": "none"}, "notes_on_the_results": {"notes": ["The free electrons' plasma energy is 3.97 eV (4.6 across c and 2.4 along c). The plasmon is given for light polarised across c, where the crystal conducts best. That polarisation's ε₁ first rises through zero at 1.47 eV, but with an ε₂ of 14 that is too damped to count as a plasmon. The lowest zero that is sharp, or has little loss, is the plasmon at 21.31 eV.", "For light polarised across c, the ε₂ of the transitions between bands is already over 1 at 0.3 eV, the lowest energy that is looked at, so no onset is given. A clear window, in which it stays under 1 just above the plasmon, is looked for only where the plasmon lies under 5 eV.", "At 633 nm, by axis, ε is 6.3 + 17i across c and −7.3 + 17i along c. Depending on the polarisation, it reflects 46% across c and 61% along c, a contrast of 14 points by the unrounded values.", "The absorption of a small sphere of it in water has no strong, clear peak between 0.5 and 5 eV, but rises to 51 μm² per μm³ by 5 eV. The sphere's plasmon needs ε₁ near −3.5 and a small ε₂.", "From 3.61 eV to 4.90 eV, ε₁ is negative for one polarisation and positive for another, and that is the widest of several such stretches. But to count as hyperbolic it has to be larger in size than ε₂ in both, and no such range is 0.05 eV wide. Within that stretch it comes nearest at 3.84 eV, where ε is 2.6 + 10i across c and −2.6 + 12i along c.", "The remaining notes are on the crystal's structure and ground state.", "The crystal lies 26 meV per atom above another structure of this formula, one built by analogy with a form of YIr₂Si₂, in space group I4/mmm."]}, "run_times": {"this_property": ["r²SCAN single point with independent-particle optics (10 atoms, 384 k-points, 192-point k-mesh for the optics, 134 bands, k·p interpolation between the k-points): 79 s on 4 vCPUs (Intel Xeon)."]}}